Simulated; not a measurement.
{"formula": "Mn2O(PO4)", "space_group": "C2/c", "property": "magnetic ground state among collinear orders", "method": {"name": "r²SCAN+U (U = 1.7 eV on Mn)", "program": "dft", "known_error": "On oxides and halides with a U in our tests, it told rightly whether a magnet has a net moment or is an antiferromagnet in 158 of 184, missed measured ordered moments by 0.3 μB on average, and gave an order to 10 of 11 that really have none. Its competing phases and elements may have used any of our builds. Put on one zero, their energies agreed within 0.13 meV per atom in nine of ten, but about one magnetic run in fifty ended in another state."}, "notes": ["The moments are spins alone, and a site's is that within a sphere whose radius is about 0.4 of its atom's shortest bond.", "A label such as Mn1 counts that element's sites, in the structure's order.", "In our tests on oxides of divalent Mn or Ni, the gap in r²SCAN with a U was mostly too narrow, by up to 1.8 eV."], "caution": "Some of these results are doubtful; see the notes after them.", "structure": {"cell": {"a": 8.055, "b": 7.564, "c": 7.064, "beta": 120.86}, "sites": [["Mn", "4a", 0, 0, 0], ["Mn", "4c", 0.25, 0.25, 0], ["P", "4e", 0, 0.369, 0.25], ["O", "4e", 0, 0.9008, 0.25], ["O", "8f", 0.0375, 0.2461, 0.0995], ["O", "8f", 0.1798, 0.4838, 0.3771]], "relaxed_in": "r²SCAN+U (U = 1.7 eV on Mn)", "starting_structure": "a calculated one from the Materials Project"}, "values": {"magnetic_order": "antiferromagnetic", "kind_of_order_is_decided_in_this_method": true, "net_moment_μB_per_formula_unit": 0.0, "site_moments_μB": {"Mn1": [3.37, -3.37], "Mn2": [4.22, -4.22], "O1": [0.08, -0.08, 0.0]}, "list_of_orders": [{"order": "spins opposed in all of the Mn1–Mn2 pairs at 2.77 Å, all of the Mn1–Mn1 pairs at 3.55 Å and all of the Mn2–Mn2 pairs at 5.20 Å", "energy_meV_per_magnetic_atom": -29}, {"order": "the ground state's order (spins opposed in all of the Mn1–Mn2 pairs at 2.77 Å, half of the Mn1–Mn1 pairs at 3.55 Å and half of the Mn2–Mn2 pairs at 5.20 Å)", "energy_meV_per_magnetic_atom": -27}, {"order": "spins opposed in all of the Mn1–Mn2 pairs at 2.77 Å, none of the Mn1–Mn1 pairs at 3.55 Å and none of the Mn2–Mn2 pairs at 5.20 Å", "energy_meV_per_magnetic_atom": -22}, {"order": "parallel spins", "energy_meV_per_magnetic_atom": 0}]}, "ground_state": {"method": "r²SCAN+U", "program": "dft", "energy_above_hull_meV_per_atom": 21}, "notes_on_the_results": {"notes": ["By their coarse meshes of k-points, the list's energies can be several meV off.", "Another structure of this formula, one from the Materials Project in space group P-1, lies 20 meV per atom below the crystal.", "Spins are opposed in all of the Mn1–Mn2 pairs at 2.76 Å and in half of the Mn1–Mn1 pairs at 3.53 Å.", "This is the lowest state found from 14 collinear starts. The list's distances and energies, per Mn, are from rougher runs with fewer k-points, on the structure relaxed from parallel spins. With the two compared states relaxed and with the full k-points, this state lies 32 meV per Mn below parallel spins. The order that is lowest in the list ends 0.2 meV per Mn above this one. In rougher runs, whose k-points may differ, another magnetic order lies only 1.6 meV per Mn below the one that is given, and has a gap in r²SCAN+U that is about 0.3 eV wider. The list leaves out further states, from −18.3 up. In the list, the state at −22 is a metal.", "In its magnetic order, a distortion shifts atoms by up to 0.01 Å, which is averaged out in the structure that is given.", "The electrons with a U may settle in several states, and this is the lowest that a search found in this cell."]}}